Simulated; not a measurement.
{"formula": "Zr8ON2", "space_group": "C2/m", "property": "relaxed structure and formation energy", "method": {"name": "r²SCAN", "program": "dft", "known_error": "On compounds other than oxides and halides in our tests, it missed measured formation enthalpies by 0.06 eV per atom and volumes by 1.6% on average. Its competing phases and elements may have used any of our builds. Put on one zero, their energies agreed within 0.13 meV per atom in nine of ten, but about one magnetic run in fifty ended in another state."}, "notes": ["A learned potential took the relaxation's first steps, and DFT finished it. No distortion of lower symmetry was looked for, except any that an order of spins or orbitals brings, so the crystal may be unstable against one.", "The hull is built from a list of measured and predicted phases of these elements, in the same method. Most of those were relaxed by a learned potential and then loosely by DFT, which in a few left the potential's cell as it was.", "In our tests the cohesive energies of 22 transition metals missed by 0.4 eV per atom on average, and a compound carries its elements' errors in proportion.", "The states at the Fermi level are averaged over about 0.1 eV.", "A label such as Zr1 counts that element's sites, in the structure's order.", "The formation energy is relative to ω-Zr (lower in r²SCAN than its usual form), O₂ molecules and N₂ molecules.", "Our list of phases has no other structure of this formula, so none was compared."], "structure": {"cell": {"a": 10.286, "b": 7.688, "c": 4.88, "beta": 91.27}, "sites": [["Zr", "4i", 0.1741, 0, 0.7341], ["Zr", "4i", 0.3904, 0, 0.2469], ["Zr", "8j", 0.1058, 0.2143, 0.2387], ["O", "2a", 0, 0, 0], ["N", "4i", 0.3858, 0, 0.7399]], "relaxed_in": "r²SCAN", "before_relaxation": {"source": "a calculated one from the Alexandria database", "space_group": "C2/m", "cell": {"a": 10.321, "b": 7.744, "c": 4.893, "beta": 91.27}, "sites": [["Zr", "4i", 0.1741, 0, 0.7333], ["Zr", "4i", 0.3903, 0, 0.247], ["Zr", "8j", 0.1063, 0.2142, 0.2394], ["O", "2a", 0, 0, 0], ["N", "4i", 0.3861, 0, 0.7405]]}}, "values": {"formation_energy_eV_per_atom": -1.299, "energy_above_hull_meV_per_atom": 10, "cohesive_energy_eV_per_atom": 6.57, "band_gap_eV": 0.0, "states_at_fermi_level_per_eV_per_atom": 0.58, "unenhanced_sommerfeld_coefficient_mJ_per_K2_per_mol_of_atoms": 1.37, "density_g_per_cm3": 6.66, "volume_Å3_per_atom": 17.54, "magnetic_order": "none", "dimensions_of_bonding": 3, "is_polar": false, "nearest_neighbours_Å": {"Zr–N": 2.18, "Zr–O": 2.23}, "neighbours": {"Zr1": "1 N at 2.18 Å, 1 O at 2.23 Å (N–Zr–O 144°) and 10 Zr at 3.00 to 3.32 Å", "Zr2": "3 N (1 at 2.30, 1 at 2.41 and 1 at 2.47 Å) and 12 Zr at 3.12 to 3.36 Å", "Zr3": "1 N at 2.20 Å, 1 O at 2.28 Å (N–Zr–O 140°) and 11 Zr at 3.00 to 3.39 Å", "O": "6 Zr (2 at 2.23 and 4 at 2.28 Å) [OZr₆ octahedron, angles 85 to 95°]", "N": "6 Zr at 2.18 to 2.47 Å [NZr₆ octahedron, uneven bonds]"}, "lowest_mixture_of_other_formulas": [{"formula": "Zr6ON", "space_group": "P-31c", "share_of_atoms": 0.727, "formation_energy_eV_per_atom": -1.283, "structure_is_from": "Alexandria"}, {"formula": "Zr2N", "space_group": "P4_2/mnm", "share_of_atoms": 0.273, "formation_energy_eV_per_atom": -1.38, "structure_is_from": "the Materials Project"}], "energy_above_that_mixture_meV_per_atom": 10}, "notes_on_the_results": {"notes": ["Through their 1 O and 1 N, Zr1 and Zr3 each share corners with 10 Zr (Zr–O/N–Zr 85 to 180°). Through its 3 N, Zr2 shares edges with 2 Zr, and corners with 11 Zr (Zr–N–Zr 87 to 179°).", "The relaxed crystal is itself among the listed phases, one from Alexandria.", "No lower state came from starting with parallel or opposed spins."]}, "run_times": {"relaxation_and_ground_state": ["The learned potential PET-MAD, first guess at the structure, which DFT may not use (11 atoms): 12 s on 4 vCPUs (AMD EPYC).", "r²SCAN single point, 4 runs (11 atoms): from 13 s (50 k-points, spin-polarised) to 15 s (192 k-points, light settings) on 4 vCPUs (AMD EPYC), summing to 58 s.", "r²SCAN single point, 10 runs: from 8 s to 25 s (both of those: 11 atoms, 192 k-points, spin-polarised, light settings) on 16 vCPUs (AMD EPYC), summing to 2.4 min.", "r²SCAN relaxation (11 atoms, 192 k-points, 6 steps): 12 s on 16 vCPUs (AMD EPYC).", "r²SCAN single point with band energies (11 atoms, 240 k-points, bands at 326 k-points): 14 s on 16 vCPUs (AMD EPYC).", "Together these used 50 vCPU-minutes."]}}